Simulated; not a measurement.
{"formula": "Mg2RhAu", "space_group": "Fm-3m", "property": "orbital make-up of the electronic states", "method": {"name": "r²SCAN, with Löwdin's projections of the states", "program": "our DFT code", "known_error": "In our tests on 61 crystals, our DFT code and VASP agreed within 0.05 eV on a centre and 1 point on a share nine times in ten, but another choice of orbitals often changes a share by 10 to 60% of itself, and typically moves a centre by 0.1 eV, or by 0.3 for an early metal's d and 0.7 for a metal's p."}, "notes": ["Our DFT code projects the states on free atoms' orbitals, made orthogonal by Löwdin's method, and our own script averages over energy, so counts and shares are approximate.", "A shell's centre is the mean energy of the middle 80% of its filled states, over all its element's atoms, and its marks are the means around their 10% and 90% points. Its count includes its share of the bonds, so a formally empty shell has one too.", "Energies are from the Fermi level, and states are counted down to −12 eV. A shell may have gaps between its marks, so its centre is a mean and needn't be a level. Weight in a distant band can pull a mark far out, and the centre too.", "Densities of states are of both spins, and are converged to about 5%, except beside narrow peaks and in dips. Those at the Fermi level are averaged over about 0.1 eV, so beside a steep edge they take in its tail.", "These states are calculated without spin–orbit coupling, which would split Au 5d."], "caution": "Some of these results are doubtful; see the notes after them.", "values": {"filled_shells": {"Rh 4d": {"electrons_per_atom": 8.9, "centre_eV": -2.08, "lower_mark_eV": -3.8, "upper_mark_eV": -1.2}, "Au 5d": {"electrons_per_atom": 9.8, "centre_eV": -5.43, "lower_mark_eV": -6.0, "upper_mark_eV": -4.3}}, "states_at_the_fermi_level_per_eV_per_atom": 0.53, "mean_states_per_eV_per_atom_in_ranges_from_the_fermi_level": {"−1.5 to 0 eV": 0.41, "−0.3 to 0 eV": 0.38, "0 to 0.3 eV": 0.45, "0 to 1.5 eV": 0.34}, "shares_at_the_fermi_level_percent": {"Rh 4d": 44, "Au 5d": 6, "the rest": 50}, "states_at_the_fermi_level_per_eV_per_atom_of_its_element": {"Rh 4d": 0.93, "Au 5d": 0.14}}, "structure": {"cell": {"a": 6.324}, "sites": [["Mg", "8c", 0.25, 0.25, 0.25], ["Rh", "4a", 0, 0, 0], ["Au", "4b", 0.5, 0.5, 0.5]], "relaxed_in": "r²SCAN", "starting_structure": "a calculated one from the Materials Project"}, "ground_state": {"method": "r²SCAN", "program": "our DFT code", "energy_above_hull_meV_per_atom": 32, "magnetic_order": "none"}, "notes_on_the_results": {"notes": ["Within 1.5 eV of the Fermi level the density of states, per eV and atom and averaged over about 0.1 eV, is highest (0.96) at the lower end of that range. Within 1.5 eV of the Fermi level it is lowest (0.17) at −0.45 eV.", "The rest of the states lies in shells that aren't named, such as most elements' outer s, or in no orbital, as between the atoms. At the Fermi level it is so large that the named shells are a poor description. Most metals' empty p shells aren't projected on, so their neighbours' counts and shares take in part of that weight.", "The remaining notes are on the crystal's structure and ground state.", "The crystal lies 32 meV per atom above another structure of this formula, one from OQMD in space group P4/mmm."]}, "run_times": {"this_property": ["Our DFT code, r²SCAN single point with density of states (4 atoms, 10×10×10 k-mesh, 18×18×18 k-mesh for the density of states): 10 s on 4 vCPUs (AMD EPYC)."]}}